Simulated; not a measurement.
{"formula": "ZnMnAl4Se8", "space_group": "C2", "property": "refractive index and optical absorption", "method": {"name": "r²SCAN by independent particles, moved to HSE06's gap, without excitons, local fields, phonons or spin–orbit coupling", "program": "dft", "known_error": "We have no test on magnets, and in our tests on 54 other crystals with direct gaps over 1.2 eV, it missed the refractive index measured below the gap by 3% on average."}, "notes": ["In a magnet one shift for all transitions is crude, and those within an ion's own shell, which colour many such crystals, are missing.", "The onsets share the error of HSE06's gap. In our tests on eight chalcogenides of divalent manganese, HSE06 missed the measured gap by 0.3 eV on average, and was about 1 eV too narrow in the one oxide.", "The remaining notes are on the crystal's structure and ground state.", "r²SCAN can choose the wrong magnetic order, or give one to a crystal that really has none."], "caution": "The crystal's structure or ground state is in some doubt; see the notes after the results.", "values": {"refractive_index_at_long_wavelengths": 2.34, "electronic_permittivity": 5.47, "refractive_index_at_589_nm": 2.45, "birefringence_at_long_wavelengths": 0.006, "birefringence_at_589_nm": 0.006, "abbe_number": 16, "onset_of_direct_absorption_at_1_per_μm_eV": 3.42, "onset_above_band_gap_eV": 0.19, "onset_of_direct_absorption_at_10_per_μm_eV": 4.1, "direct_absorption_at_589_nm_per_μm": 0, "efficiency_of_an_ideal_solar_cell_0.5_μm_thick_by_direct_absorption_percent": 1.7}, "structure": {"cell": {"a": 7.966, "b": 10.873, "c": 7.969, "beta": 89.98}, "sites": [["Zn", "2a", 0, 0, 0], ["Mn", "2b", 0, 0.5009, 0.5], ["Al", "2a", 0, 0.5012, 0], ["Al", "2b", 0, 0.9996, 0.5], ["Al", "4c", 0.2494, 0.7504, 0.247], ["Se", "4c", 0.0031, 0.1305, 0.2554], ["Se", "4c", 0.0057, 0.6341, 0.7608], ["Se", "4c", 0.2402, 0.8665, 0.5027], ["Se", "4c", 0.2437, 0.3704, 0.0057]], "relaxed_in": "r²SCAN", "starting_structure": "a guess, made by putting other elements into another crystal's structure, and relaxing or resizing it with learned potentials"}, "ground_state": {"method": "r²SCAN", "program": "dft", "energy_above_hull_meV_per_atom": 1, "magnetic_order": "antiferromagnetic"}, "notes_on_the_results": {"notes": ["Every transition is moved up by 0.60 eV, which makes the least direct gap 3.22 eV, as in HSE06. That is also its band gap.", "The transition across r²SCAN's least direct gap is weak: its Kane energy 2|p|²/m is 0.52 eV, as a mean over polarisations. The first transition at that point whose mean Kane energy is 1 eV or more lies 0.14 eV higher.", "The polarisations' onsets lie close together: their spread, from where one reaches 1 per μm to where all do, is 0.05 eV.", "Up to 10 eV, the mean ε₂, smoothed, has a peak of 10 at 6.8 eV.", "The remaining notes are on the crystal's structure and ground state.", "Without a U, the gap in r²SCAN of a compound with moments on an open d shell can be several times too narrow."]}, "run_times": {"this_property": ["HSE06 single point with band energies (28 atoms, 12 k-points, bands at 8 k-points, spin-polarised): 2.9 min on 32 vCPUs (AMD EPYC).", "r²SCAN single point with independent-particle optics, 2 runs (28 atoms, 64 k-points, spin-polarised): 2.3 min (1 k-point for the optics, 66 empty bands) and 89 min (136 empty bands) on 16 vCPUs (AMD EPYC).", "Together these used 26 vCPU-hours."]}}